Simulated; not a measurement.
{"formula": "Ba2Au6GaAl", "space_group": "C2/m", "property": "relaxed structure and formation energy", "method": {"name": "r²SCAN", "program": "dft", "known_error": "On alloys and other crystals with few anions or none in our tests, it missed measured formation enthalpies by 0.05 eV per atom and volumes by 1.5% on average. Its competing phases and elements may have used any of our builds. Put on one zero, their energies agreed within 0.13 meV per atom in nine of ten, but about one magnetic run in fifty ended in another state."}, "notes": ["DFT took every step of the relaxation. No distortion of lower symmetry was looked for, except any that an order of spins or orbitals brings, so the crystal may be unstable against one.", "The values with spin–orbit coupling rest on a further run, with no atom moved. All the others leave it out.", "The hull is built from a list of measured and predicted phases of these elements, in the same method. Most of those were relaxed by a learned potential and then loosely by DFT, which in a few left the potential's cell as it was.", "In our tests the cohesive energies of 22 transition metals missed by 0.4 eV per atom on average, and a compound carries its elements' errors in proportion.", "The states at the Fermi level are averaged over about 0.1 eV.", "A label such as Au1 counts that element's sites, in the structure's order.", "The formation energy is relative to bcc Ba, fcc Au, α-Ga and fcc Al.", "Our list of phases has no other structure of this formula, so none was compared."], "structure": {"cell": {"a": 12.336, "b": 6.618, "c": 7.608, "beta": 127.53}, "sites": [["Ba", "4i", 0.253, 0, 0.8249], ["Au", "4i", 0.2511, 0, 0.3374], ["Au", "8j", 0.045, 0.2463, 0.3], ["Ga", "2a", 0, 0, 0], ["Al", "2d", 0, 0.5, 0.5]], "relaxed_in": "r²SCAN", "before_relaxation": {"source": "a calculated one from the Alexandria database", "space_group": "C2/m", "cell": {"a": 12.49, "b": 6.671, "c": 7.699, "beta": 127.53}, "sites": [["Ba", "4i", 0.2512, 0, 0.823], ["Au", "4i", 0.251, 0, 0.3346], ["Au", "8j", 0.0451, 0.249, 0.299], ["Ga", "2a", 0, 0, 0], ["Al", "2d", 0, 0.5, 0.5]]}}, "values": {"formation_energy_eV_per_atom": -0.626, "energy_above_hull_meV_per_atom": 47, "cohesive_energy_eV_per_atom": 3.73, "band_gap_eV": 0.0, "states_at_fermi_level_per_eV_per_atom": 0.34, "unenhanced_sommerfeld_coefficient_mJ_per_K2_per_mol_of_atoms": 0.79, "density_g_per_cm3": 10.47, "volume_Å3_per_atom": 24.63, "magnetic_order": "none", "formation_energy_with_spin_orbit_eV_per_atom": -0.622, "band_gap_with_spin_orbit_eV": 0.0, "states_at_fermi_level_with_spin_orbit_per_eV_per_atom": 0.34, "dimensions_of_bonding": 3, "is_polar": false, "nearest_neighbours_Å": {"Au–Al": 2.52, "Au–Ga": 2.55, "Ba–Au": 3.52}, "neighbours": {"Ba": "12 Au at 3.52 to 3.91 Å, 3 Ga (1 at 4.07 and 2 at 4.13 Å), 3 Al (1 at 4.07 and 2 at 4.17 Å) and 2 Ba at 4.28 Å", "Au1": "1 Al at 2.52 Å, 1 Ga at 2.55 Å (Al–Au–Ga 150°), 4 Au at 2.88 Å and 4 Ba (2 at 3.52, 1 at 3.69 and 1 at 3.91 Å)", "Au2": "1 Al at 2.54 Å, 1 Ga at 2.57 Å, 4 Au (2 at 2.88, 1 at 3.26 and 1 at 3.36 Å) and 4 Ba (1 at 3.56, 2 at 3.58 and 1 at 3.61 Å)", "Ga": "6 Au (2 at 2.55 and 4 at 2.57 Å)", "Al": "6 Au (2 at 2.52 and 4 at 2.54 Å)"}, "lowest_mixture_of_other_formulas": [{"formula": "BaAu3Ga", "space_group": "P4/nmm", "share_of_atoms": 0.5, "formation_energy_eV_per_atom": -0.636, "structure_is_from": "our own calculations"}, {"formula": "BaAu5Al2", "space_group": "Pnma", "share_of_atoms": 0.2, "formation_energy_eV_per_atom": -0.625, "structure_is_by_analogy": true}, {"formula": "BaAu2", "space_group": "P6/mmm", "share_of_atoms": 0.15, "formation_energy_eV_per_atom": -0.816, "structure_is_from": "the Materials Project"}, {"formula": "BaAu3Al2", "space_group": "Pnma", "share_of_atoms": 0.15, "formation_energy_eV_per_atom": -0.714, "structure_is_by_analogy": true}], "energy_above_that_mixture_meV_per_atom": 47}, "notes_on_the_results": {"notes": ["No lower state came from starting with parallel spins."]}, "run_times": {"relaxation_and_ground_state": ["The learned potential PET-MAD, first guess at the structure, which DFT may not use (10 atoms): 20 s on 4 vCPUs (AMD EPYC).", "r²SCAN single point, 4 runs (10 atoms): from 14 s (5×5×5 k-mesh, light settings) to 17 s (48 k-points, spin-polarised) on 4 vCPUs (AMD EPYC), summing to 63 s.", "r²SCAN single point, 5 runs (10 atoms): from 7 s (144 k-points, spin-polarised, light settings) to 14 s (384 k-points) on 16 vCPUs (AMD EPYC), summing to 51 s.", "r²SCAN relaxation, 4 runs (10 atoms): from 9 s (4×4×4 k-mesh, 4 steps) to 22 s (7×7×7 k-mesh, 5 steps) on 16 vCPUs (AMD EPYC), summing to 64 s.", "r²SCAN single point with band energies (10 atoms, 180 k-points, bands at 271 k-points): 17 s on 16 vCPUs (AMD EPYC).", "r²SCAN single point with density of states (10 atoms, 75 k-points, 600-point k-mesh for the density of states): 19 s on 16 vCPUs (AMD EPYC).", "r²SCAN+SOC single point with density of states (10 atoms, 75 k-points, 600-point k-mesh for the density of states): 48 s on 16 vCPUs (AMD EPYC).", "Together these used 59 vCPU-minutes."]}}